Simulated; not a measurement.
{"formula": "Li2Pd3B", "space_group": "P4_332", "property": "sound speeds, the Debye temperature, and rough estimates of the thermal conductivity", "method": {"name": "Christoffel's equation for sound, starting from the crystal as relaxed in revPBE", "program": "dft", "run_in": "revPBE", "by_quantity": ["Debye temperature, longitudinal speed of sound, transverse speed of sound: revPBE, from the elastic constants"], "in_general": "The elastic constants, from strained cells in the ground state's own method, give the speeds and the Debye temperature. Cahill's model gives the conductivity of a glass, and Slack's formula a rough one for the crystal, with no scattering calculated and the anharmonicity guessed from Poisson's ratio. In our test on 51 measured crystals, with r²SCAN's elastic constants, Slack's was typically off by a factor of 2.6, either way. The ground state's own program gives the stresses. Our own scripts fit the elastic constants to them, and apply the published formulas."}, "caution": "Some of these results are doubtful; see the notes after them.", "values": {"longitudinal_sound_speed_of_a_polycrystal_in_km/s": 4.61, "shear_sound_speed_of_a_polycrystal_in_km/s": 2.04, "Debye_mean_of_the_sound_speeds_in_km/s": 2.28, "highest_sound_speed_in_any_direction_in_km/s": 4.91, "lowest_sound_speed_in_any_direction_in_km/s": 1.5, "acoustic_impedance_of_a_polycrystal_in_MRayl": 32.5, "Debye_temperature_from_the_elastic_constants_in_K": 285, "least_lattice_thermal_conductivity_at_300_K_by_Cahill's_model_in_W/(m_K)": 0.78, "lattice_thermal_conductivity_at_300_K_by_Slack's_formula_in_W/(m_K)": null}, "structure": {"cell": {"a": 6.865}, "sites": [["Li", "8c", 0.4448, 0.4448, 0.4448], ["Pd", "12d", 0.125, 0.6953, 0.5547], ["B", "4a", 0.125, 0.125, 0.125]], "relaxed_in": "revPBE", "starting_structure": "a measured one from the Crystallography Open Database"}, "notes_on_the_results": {"notes": ["Sound, from the elastic constants by the DFT code's revPBE: in a polycrystal 4.61 km/s lengthwise and 2.04 in shear, from a bulk modulus of 110 GPa, a shear modulus of 29.5 GPa and a density of 7.06 g/cm³. Its acoustic impedance is 32.5 MRayl.", "The three waves' speeds in km/s are 4.32, 2.52 and 2.52 along a. Over all directions they range from 1.50 to 4.91.", "Debye temperature: 285 K, from a mean speed of 2.28 km/s, which is over the single crystal's directions and weights the slowest waves most.", "Cahill's model gives 0.78 W/(m K) at 300 K for the conductivity that its lattice would have as a glass, which is roughly the least that it could have.", "In revPBE it is a metal, whose electrons carry and scatter heat, so Slack's estimate is left out.", "A strain moves atoms by up to 0.09 Å, so a constant may depend on the strain's size."]}, "run_times": {"this_calculation": ["revPBE relaxation in a fixed cell for the elastic constants, 3 runs (24 atoms, 10×10×10 k-mesh): from 23 s (3 steps) to 14 min (7 steps) on 16 vCPUs, summing to 26 min.", "revPBE single point for the elastic constants (24 atoms, 10×10×10 k-mesh): 9 s on 16 vCPUs (AMD EPYC).", "Together these used 7.0 vCPU-hours."]}}